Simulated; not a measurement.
{"material": "amorphous Ga₉Ge₇Te₈₄", "nominal_atomic_percent": {"Ga": 9.0, "Ge": 7.0, "Te": 84.0}, "how_its_cells_were_made": "A learned potential (a NEP) cooled 6 melts of about 100 atoms (starting temperature 1200 K) at 0.7 K/ps, under 0.3 GPa, and another, PET-MAD, annealed them. VASP, in r²SCAN+rVV10 without spin, then relaxed each glass's atoms and volume at 0 K. The melts were cooled under a load, which was chosen to bring six trial glasses near their measured densities. So fast a quench leaves more disorder than a real glass has, and the composition may really crystallise or unmix.", "cell": "Number 4 of 6. One cell's values scatter about the glass's.", "atoms_in_the_cell": {"Ga": 8, "Ge": 7, "Te": 82}, "structure": {"method": "A learned potential's quench, last relaxed in r²SCAN+rVV10 by our DFT code.", "cubic_cell_side_angstrom": 15.111, "positions_angstrom": {"Ga": [[4.33, 3.99, 3.25], [3.13, 12.51, 14.84], [3.44, 4.44, 14.68], [7.42, 12.31, 6.23], [1.69, 6.39, 12.04], [15.02, 7.71, 5.32], [3.67, 13.84, 5.87], [13.08, 6.06, 2.55]], "Ge": [[7.86, 13.69, 10.69], [12.61, 2.06, 9.82], [11.11, 12.7, 7.51], [10.12, 12.87, 0.69], [4.79, 9.47, 0.68], [14.64, 4.44, 14.74], [12.1, 1.69, 13.68]], "Te": [[13.55, 0.59, 11.77], [10.3, 4.12, 7.98], [11.23, 8.49, 10.11], [4.14, 10.5, 13.41], [8.93, 10.88, 7.94], [14.27, 3.77, 2.09], [10.23, 1.26, 9.04], [9.9, 6.95, 12.07], [8.65, 11.45, 4.0], [11.5, 11.23, 12.31], [2.39, 14.84, 7.96], [11.18, 11.12, 5.21], [4.11, 6.27, 12.93], [12.51, 13.31, 14.66], [13.32, 7.56, 11.71], [11.79, 5.51, 4.81], [13.09, 10.85, 8.11], [0.98, 5.36, 5.93], [14.29, 2.24, 7.8], [6.48, 2.95, 2.07], [14.66, 14.73, 6.86], [1.14, 10.09, 13.28], [2.8, 0.4, 11.85], [4.28, 3.18, 9.93], [2.36, 0.76, 1.2], [7.88, 6.32, 8.16], [8.75, 0.11, 0.29], [3.79, 7.43, 7.65], [0.29, 6.88, 14.31], [1.34, 14.12, 13.81], [7.91, 3.56, 4.89], [6.5, 14.06, 12.87], [11.99, 4.63, 10.09], [6.28, 5.9, 10.43], [14.79, 5.6, 8.36], [10.14, 8.59, 2.44], [2.8, 1.87, 3.82], [9.31, 10.99, 13.99], [2.77, 5.49, 1.87], [6.27, 7.33, 0.79], [2.1, 12.67, 3.98], [6.31, 8.44, 7.1], [7.01, 2.51, 10.06], [10.43, 14.07, 10.87], [8.4, 4.06, 13.58], [8.01, 14.89, 6.11], [13.25, 9.59, 13.74], [12.35, 4.26, 13.53], [6.52, 0.03, 8.88], [3.81, 9.14, 9.88], [2.54, 8.9, 1.86], [9.16, 14.45, 3.41], [12.56, 7.57, 6.47], [1.12, 11.13, 0.92], [4.4, 2.47, 7.19], [4.95, 11.73, 6.71], [0.34, 14.42, 2.6], [12.36, 14.46, 5.02], [15.05, 11.69, 5.63], [0.82, 4.22, 10.85], [2.03, 12.2, 9.05], [1.38, 3.02, 13.54], [5.16, 4.82, 5.61], [4.76, 13.59, 1.43], [5.19, 0.54, 4.72], [7.37, 7.83, 12.22], [10.01, 2.17, 3.37], [14.61, 12.22, 10.04], [6.51, 11.36, 1.41], [9.46, 1.4, 12.99], [11.23, 6.69, 0.72], [8.9, 6.67, 4.1], [12.79, 0.68, 0.87], [1.19, 8.51, 10.53], [11.99, 2.06, 5.38], [7.43, 11.18, 10.25], [4.34, 13.33, 11.23], [14.4, 8.26, 2.86], [4.96, 2.34, 14.87], [6.19, 7.51, 3.57], [8.8, 4.8, 1.06], [1.56, 9.47, 6.32]]}}, "density": {"method": "The volume that VASP's r²SCAN+rVV10 gave after the learned potential's quench.", "known_error": "It was about 4% under the measured density in 32 chalcogenide glasses and films.", "g_per_cm3": 5.55}, "thermal_conductivity": {"method": "Calculated by the harmonic theory of Allen and Feldman, in r²SCAN+rVV10 without spin, by our plane-wave PAW DFT code. That relaxed the cell's atoms again at its volume, to 0.003 eV/Å, and found its force constants by perturbation theory, at 420 eV and Γ. They were interpolated to 4×4×4 wavevectors. The long-ranged forces of the Born charges are left out in this cell, where the filled and empty levels at that k-point, which may be a defect's, lie within 0.5 eV, and the levels there are smeared by 0.05 eV. A mode's diffusivity sums its couplings to the others by the heat flux, and we gave that sum's delta function a Gaussian's standard deviation of 0.27 meV, which is four spacings of the lower half of the modes. The modes have Bose–Einstein statistics, and the structure is frozen at every temperature. Anharmonicity, the long free paths of sound waves, any electrons' heat and a film's interfaces are left out.", "known_error": "It usually reads low, and it failed its check on changes. For about 35 chalcogenide glasses and films at room temperature, it gave a median of about 0.75 of the measured value, and 0.6 to 1.15 for eight in ten. Most bulk selenides read about 0.7, as did Ge₂Sb₂Te₅, the best-measured film, while one laboratory's films and two Te-rich glasses mostly read high. It followed the changes among bulk Ge–Ga–Se glasses, but among like tellurides it did worse than assuming none. Other temperatures are unchecked, and many such glasses soften or crystallise below 600 K.", "at_300_k_w_per_m_k": 0.125, "along_x_y_and_z_at_300_k_w_per_m_k": [0.132, 0.126, 0.118], "by_temperature_w_per_m_k": {"100 K": 0.119, "150 K": 0.123, "200 K": 0.124, "250 K": 0.125, "300 K": 0.125, "400 K": 0.126, "500 K": 0.126, "600 K": 0.126}}, "run_times": ["r²SCAN+rVV10 relaxation, perturbation theory and Allen–Feldman sums in our DFT code (97 atoms): 4,147 s on 16 vCPUs (AMD EPYC)."]}